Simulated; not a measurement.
{"formula": "BaPd3AsP", "space_group": "Cmcm", "property": "relaxed structure and formation energy", "method": {"name": "r²SCAN", "program": "dft", "known_error": "On compounds other than oxides and halides in our tests, it missed measured formation enthalpies by 0.06 eV per atom and volumes by 1.6% on average. Its competing phases and elements may have used any of our builds. Put on one zero, their energies agreed within 0.13 meV per atom in nine of ten, but about one magnetic run in fifty ended in another state."}, "notes": ["A learned potential took the relaxation's first steps, and DFT finished it. No distortion of lower symmetry was looked for, except any that an order of spins or orbitals brings, so the crystal may be unstable against one.", "The hull is built from a list of measured and predicted phases of these elements, in the same method. Most of those were relaxed by a learned potential and then loosely by DFT, which in a few left the potential's cell as it was.", "In our tests the cohesive energies of 22 transition metals missed by 0.4 eV per atom on average, and a compound carries its elements' errors in proportion.", "The states at the Fermi level are averaged over about 0.1 eV.", "A label such as Pd1 counts that element's sites, in the structure's order.", "Our list of phases has no other structure of this formula, so none was compared."], "structure": {"cell": {"a": 6.814, "b": 12.16, "c": 6.334}, "sites": [["Ba", "4c", 0, 0.2461, 0.25], ["Pd", "4c", 0, 0.7684, 0.25], ["Pd", "8e", 0.2978, 0, 0], ["As", "4c", 0, 0.9643, 0.25], ["P", "4c", 0, 0.5839, 0.25]], "relaxed_in": "r²SCAN", "before_relaxation": {"source": "a calculated one from the Alexandria database", "space_group": "Cmcm", "cell": {"a": 6.962, "b": 12.112, "c": 6.365}, "sites": [["Ba", "4c", 0, 0.249, 0.25], ["Pd", "4c", 0, 0.7724, 0.25], ["Pd", "8e", 0.3002, 0, 0], ["As", "4c", 0, 0.9714, 0.25], ["P", "4c", 0, 0.585, 0.25]]}}, "values": {"formation_energy_eV_per_atom": -0.731, "energy_above_hull_meV_per_atom": 83, "cohesive_energy_eV_per_atom": 4.16, "band_gap_eV": 0.0, "states_at_fermi_level_per_eV_per_atom": 0.43, "unenhanced_sommerfeld_coefficient_mJ_per_K2_per_mol_of_atoms": 1.02, "density_g_per_cm3": 7.12, "volume_Å3_per_atom": 21.87, "magnetic_order": "none", "dimensions_of_bonding": 3, "is_polar": false, "nearest_neighbours_Å": {"Pd–P": 2.24, "Pd–As": 2.38, "Ba–Pd": 3.17}, "neighbours": {"Ba": "8 Pd (2 at 3.17, 2 at 3.42 and 4 at 3.73 Å) and 1 As at 3.43 Å [2 more As at 4.07 Å]", "Pd1": "1 P at 2.24 Å, 1 As at 2.38 Å (P–Pd–As 180°) and 4 Ba (2 at 3.17 and 2 at 3.42 Å)", "Pd2": "2 P at 2.33 Å (108° apart), 2 As at 2.61 Å, 1 Pd at 2.76 Å and 2 Ba at 3.73 Å [PdP₂As₂, with angles of 78, 97, 108 and 143°; 2 more Pd at 3.17 Å]", "As": "5 Pd (1 at 2.38 and 4 at 2.61 Å) and 1 Ba at 3.43 Å [AsPd₅Ba octahedron, angles 75 to 102°]", "P": "5 Pd (1 at 2.24 and 4 at 2.33 Å) [distorted PPd₅ square pyramid]"}, "shortest_distances_of_other_pairs_Å": {"Ba–P": 3.78}, "lowest_mixture_of_other_formulas": [{"formula": "BaPd8P4", "space_group": "I4/m", "share_of_atoms": 0.542, "formation_energy_eV_per_atom": -0.676, "structure_is_by_analogy": true}, {"formula": "Ba3Pd4As4", "space_group": "Pmmm", "share_of_atoms": 0.458, "formation_energy_eV_per_atom": -0.976, "structure_is_by_analogy": true}], "energy_above_that_mixture_meV_per_atom": 83}, "notes_on_the_results": {"notes": ["Through its 1 As and 1 P, Pd1 shares corners with 8 Pd (Pd–As/P–Pd 100 to 116°). Through its 2 As and 2 P, Pd2 shares edges with 4 Pd, and corners with 8 Pd (Pd–As/P–Pd 100 to 161°). That count leaves out Ba.", "The formation energy is relative to bcc Ba, fcc Pd (ferromagnetic in r²SCAN, unlike the real metal; the moments lower that metal by about 10 meV per Pd atom), black As (not its usual form) and black P (measured enthalpies usually start from red P or else from white P, which lies higher).", "No lower state came from starting with parallel or opposed spins."]}, "run_times": {"relaxation_and_ground_state": ["The learned potential PET-MAD, first guess at the structure, which DFT may not use (12 atoms): 17 s on 4 vCPUs (Intel Xeon).", "r²SCAN single point, 10 runs (12 atoms): from 15 s (120 k-points, light settings) to 42 s (320 k-points) on 4 vCPUs (Intel Xeon), summing to 4.4 min.", "r²SCAN single point, 3 runs (spin-polarised, light settings): from 11 s (12 atoms, 120 k-points) to 49 s (24 atoms, 96 k-points) on 16 vCPUs (Intel Xeon), summing to 79 s.", "r²SCAN relaxation (12 atoms, 144 k-points, 6 steps): 15 s on 16 vCPUs (Intel Xeon).", "r²SCAN single point with band energies (12 atoms, 180 k-points, bands at 171 k-points): 42 s on 16 vCPUs (Intel Xeon).", "Together these used 55 vCPU-minutes."]}}